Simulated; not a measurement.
{"property": "core-level binding energies and their shifts (XPS)", "surface": "bare RuAl(110)", "species": "RuCp2 (bis(cyclopentadienyl)ruthenium), after a reaction on the surface. It is split into C10H9Ru (bonded to the surface's Al and Ru) and H (bonded to the surface's Ru). Within the adsorbate 2 Ru–C and 1 C–H bonds opened.", "structure_from": "r²SCAN+rVV10 in our DFT code relaxed it, after a search with a learned potential. That search was for the whole adsorbate and met this product on the way, so other products may lie lower, and the barrier to it wasn't calculated. In that functional it lies at -2.52 eV from the clean slab and the free adsorbate.", "series": ["Core levels of the products of the adsorption of compounds of Ru on bare RuAl(110), changing the ligands", "Core levels of the products of the adsorption of the compounds MCp2 on bare RuAl(110), changing the central atom M", "Core levels of the products of the adsorption of RuCp2 on bare silicides and aluminides, changing the compound"], "slab": "The slab was cut from the bulk crystal, with 4 atomic layers. The lowest 2 are held at the bulk's places. Here its cell has 33 Ru, 32 Al, 10 C and 10 H in all, on 1.00 nm², which makes 1.00 of the added species per nm².", "definition": "A binding energy is the energy that takes one electron out of that atom's core shell, with the other electrons relaxed and the nuclei held, as in the main line of an X-ray photoelectron spectrum (XPS). It counts from the Fermi level. For a shift from a gas, the clean face's work function is added. A shift is this line less the other, so that a positive one is a higher binding energy. Its initial-state part is the change in the depth of the shell's Kohn–Sham level without a hole, and its final-state part is the rest, which is negative where the hole is better screened. Satellites, multiplets and vibrations are left out.", "method": "Plane-wave PAW DFT in VASP 6.6.1, in r²SCAN, RPBE and PBEsol, all on that one structure, with a cutoff of 450 eV, real-space projectors, Gaussian smearing of 0.15 eV, a Γ-centred 3×3 mesh, and the Coulomb kernel cut off across the vacuum. The PAW files are Ru, Al_GW, C and H. Each energy is the difference of two self-consistent total energies, with and without the hole (ΔSCF). The hole is spherical and has no spin, and the rest of the core is frozen. The runs have no spin. The electron goes to the Fermi level. Our own classical correction, for a charge and its mirror image with the calculated dipole, takes out the repulsion of the hole's periodic images. Charges are Bader's, from critic2, and count the hole's own. They're only a rough guide to a shift, since a hole makes its atom's basin swell, and the border between two atoms of one element moves easily. So a species' gain of Bader electrons overstates what the hole draws from the slab, most of all where its atom is bonded to the surface. A bond here is a distance within about 0.4 Å of the sum of two covalent radii.", "scale": "The calculation gives only differences, so each functional is made to match one measured line of each element, which no shift depends on: Ru 3d5/2 at 280 eV from the Fermi level in ruthenium (as given by the X-Ray Data Booklet); C 1s at 290.84 eV in CH4 gas (as given by Wang and Chong, 2025); Al 2p3/2 at 72.7 eV from the Fermi level in aluminium (as given by Preobrajenski et al., 2021).", "known_errors": "Our lab check was on faces of metals, clean and with atoms or small molecules. r²SCAN missed 19 measured shifts of the substrate's own top atoms by 0.07 eV on average, or 20% of their mean size (RPBE by 0.06 eV and PBEsol by 0.06 eV), and by 0.1 at most, and had the right sign in 15 of the 15 of 0.2 eV or more. It missed 34 binding energies by 0.20 eV on average, or 0.05% (RPBE by 0.26 eV and PBEsol by 0.27 eV), and by 0.7 at most. In a change of those from one species or surface to another it missed by 0.29 eV, or 23% of the changes' mean size. That met our own marks. It had no case like this one, with such a species on this sort of substrate, so these values' errors may be larger. A transition metal's own line in a compound is less sure: r²SCAN missed 6 measured shifts of Ti, Cr, Fe and Co between gases by 0.45 eV on average, or 18% (HSE06 by 0.30 eV). The scale of Ru and Al is set in a metallic crystal, and carries over to other materials less well. On such scales r²SCAN's binding energies of gases were off from measurements by -0.1 to +0.1 eV for Sn, -1.2 to -0.3 eV for Ti, -1.1 to -0.3 eV for Cr, +0.3 to +0.4 eV for Fe and +0.2 to +0.9 eV for Co (at most 0.3%), and no other element was tested. A distance between such a line and another element's has that error too, and shifts between like compounds should be surer. On the molecules by which we chose the PAW files, r²SCAN's shifts differed on average from those of all-electron PySCF, whose whole core relaxes, by 0.34 eV for Ru (5%; 3 molecules; 0.07 eV in the final-state part alone), 0.05 eV for C (1%; 10 molecules; 0.03 eV in the final-state part alone) and 0.15 eV for Al (6%; 6 molecules; 0.09 eV in the final-state part alone). In tests on Al, Cu or Ru, a line moved by 0.02 eV on average and 0.07 at most with the holes twice as far apart, at the same coverage (6 holes, in PBEsol); by 0.01 eV on average and 0.02 at most with a finer k-mesh (6 holes, in PBEsol); by 0.04 eV on average and 0.14 at most with a cutoff of 600 eV and exact projectors (6 holes, in r²SCAN). At the top of a tall species the holes' distance moved one by 0.11 eV. No thicker slab of a metal was tested. No shift of a surface species from a free molecule was checked against measurements, and such a one also has the error of the face's vacuum level. The lines are for this coverage, and include the field of the species in the other cells. In three PBEsol tests outside metals, a quarter of the coverage moved a line by 0.14 to 0.37 eV, or 14 to 27% of the species' change to the vacuum level. A line also depends on its structure: bonds 0.02 Å shorter moved one molecule's Hf 4f by 0.22 eV.", "not_calculated": "The lines of 1 further sort of atom in or beside the species.", "substrate": {"about": "Its own lines are of a hole in a supercell of 128 atoms of the bulk crystal, at the slab's calculated lattice. The scales' crystals have lattices of their own, so even a pure metal's line can differ a little from the one that sets its scale.", "binding_energy_eV": {"Ru 3d5/2": {"r²SCAN": 278.67, "RPBE": 278.71, "PBEsol": 278.68}, "Al 2p3/2": {"r²SCAN": 71.62, "RPBE": 71.71, "PBEsol": 71.67}}, "clean_face's_work_function_eV": {"r²SCAN": 4.75, "RPBE": 4.58, "PBEsol": 4.8}, "work_function_with_the_species_in_r²SCAN_eV": 3.44}, "lines": [{"line": "Ru 3d5/2", "atom": "Ru1", "which_is": "Ru in C10H9Ru, bonded to 8 C, and to 2 Al and 2 Ru of the surface", "atoms_like_it_with_itself": 1, "bond_lengths_ang": {"C": "2.09 to 2.35", "surface Al": [2.62, 2.89], "surface Ru": [2.99, 3.03]}, "height_over_the_clean_face's_outermost_heavy_atom_ang": 2.3, "binding_energy_eV": {"r²SCAN": 280.06, "RPBE": 280.04, "PBEsol": 280.0}, "shifts": [{"from": "the substrate's own line", "eV": {"r²SCAN": 1.39, "RPBE": 1.34, "PBEsol": 1.32}, "initial-state_part_in_r²SCAN_eV": 1.21, "final-state_part_in_r²SCAN_eV": 0.18}, {"from": "free RuCp2's Ru bonded to 10 C", "eV": {"r²SCAN": -0.96, "RPBE": -1.03, "PBEsol": -0.92}, "initial-state_part_in_r²SCAN_eV": 1.88, "final-state_part_in_r²SCAN_eV": -2.84}], "in_r²SCAN": {"bader_charge_without_and_with_the_hole_e": [0.12, -0.11], "species'_gain_of_bader_electrons_with_the_hole": 0.92, "correction_for_the_hole's_images_already_included_eV": 0.0}}, {"line": "C 1s", "atom": "C2", "which_is": "C in C10H9Ru, bonded to H and 2 C, and to 2 Ru of the surface", "atoms_like_it_with_itself": 1, "bond_lengths_ang": {"H": [1.21], "C": [1.47, 1.5], "surface Ru": [2.12, 2.34]}, "height_over_the_clean_face's_outermost_heavy_atom_ang": 1.8, "binding_energy_eV": {"r²SCAN": 284.66, "RPBE": 284.7, "PBEsol": 284.83}, "shifts": [{"from": "free RuCp2's C bonded to H, 2 C and Ru", "eV": {"r²SCAN": -0.68, "RPBE": -0.73, "PBEsol": -0.59}, "initial-state_part_in_r²SCAN_eV": 2.12, "final-state_part_in_r²SCAN_eV": -2.8}], "in_r²SCAN": {"bader_charge_without_and_with_the_hole_e": [-0.28, -1.1], "species'_gain_of_bader_electrons_with_the_hole": 0.91, "correction_for_the_hole's_images_already_included_eV": 0.0}}, {"line": "C 1s", "atom": "C3", "which_is": "C in C10H9Ru, bonded to 2 C and Ru, and to Ru of the surface", "atoms_like_it_with_itself": 1, "bond_lengths_ang": {"C": [1.44, 1.46], "Ru": [2.35], "surface Ru": [2.05]}, "height_over_the_clean_face's_outermost_heavy_atom_ang": 1.9, "binding_energy_eV": {"r²SCAN": 284.43, "RPBE": 284.46, "PBEsol": 284.63}, "shifts": [{"from": "free RuCp2's C bonded to H, 2 C and Ru", "eV": {"r²SCAN": -0.9, "RPBE": -0.98, "PBEsol": -0.79}, "initial-state_part_in_r²SCAN_eV": 1.81, "final-state_part_in_r²SCAN_eV": -2.71}], "in_r²SCAN": {"bader_charge_without_and_with_the_hole_e": [-0.29, -1.11], "species'_gain_of_bader_electrons_with_the_hole": 0.9, "correction_for_the_hole's_images_already_included_eV": -0.01}}, {"line": "C 1s", "atom": "C4", "which_is": "C in C10H9Ru, bonded to H and 2 C, and to Ru of the surface", "atoms_like_it_with_itself": 1, "bond_lengths_ang": {"H": [1.09], "C": [1.47, 1.47], "surface Ru": [2.13]}, "height_over_the_clean_face's_outermost_heavy_atom_ang": 2.2, "binding_energy_eV": {"r²SCAN": 283.85, "RPBE": 283.91, "PBEsol": 284.02}, "shifts": [{"from": "free RuCp2's C bonded to H, 2 C and Ru", "eV": {"r²SCAN": -1.49, "RPBE": -1.53, "PBEsol": -1.4}, "initial-state_part_in_r²SCAN_eV": 1.08, "final-state_part_in_r²SCAN_eV": -2.57}], "in_r²SCAN": {"bader_charge_without_and_with_the_hole_e": [-0.11, -1.15], "species'_gain_of_bader_electrons_with_the_hole": 0.89, "correction_for_the_hole's_images_already_included_eV": -0.01}}, {"line": "C 1s", "atom": "C5", "which_is": "C in C10H9Ru, bonded to H, 2 C and Ru, and to Ru of the surface", "atoms_like_it_with_itself": 1, "bond_lengths_ang": {"H": [1.11], "C": [1.43, 1.46], "Ru": [2.24], "surface Ru": [2.38]}, "height_over_the_clean_face's_outermost_heavy_atom_ang": 2.4, "binding_energy_eV": {"r²SCAN": 284.5, "RPBE": 284.51, "PBEsol": 284.63}, "shifts": [{"from": "free RuCp2's C bonded to H, 2 C and Ru", "eV": {"r²SCAN": -0.84, "RPBE": -0.93, "PBEsol": -0.79}, "initial-state_part_in_r²SCAN_eV": 1.8, "final-state_part_in_r²SCAN_eV": -2.64}], "in_r²SCAN": {"bader_charge_without_and_with_the_hole_e": [-0.23, -1.25], "species'_gain_of_bader_electrons_with_the_hole": 0.82, "correction_for_the_hole's_images_already_included_eV": -0.01}}, {"line": "C 1s", "atom": "C6", "which_is": "C in C10H9Ru, bonded to H, 2 C and Ru", "atoms_like_it_with_itself": 6, "bond_lengths_ang": {"H": [1.08], "C": [1.43, 1.43], "Ru": [2.09]}, "height_over_the_clean_face's_outermost_heavy_atom_ang": 3.7, "binding_energy_eV": {"r²SCAN": 284.63, "RPBE": 284.64, "PBEsol": 284.74}, "shifts": [{"from": "free RuCp2's C bonded to H, 2 C and Ru", "eV": {"r²SCAN": -0.71, "RPBE": -0.8, "PBEsol": -0.68}, "initial-state_part_in_r²SCAN_eV": 1.38, "final-state_part_in_r²SCAN_eV": -2.09}], "in_r²SCAN": {"bader_charge_without_and_with_the_hole_e": [-0.18, -1.22], "species'_gain_of_bader_electrons_with_the_hole": 0.85, "range_of_the_like_atoms'_initial-state_shifts_from_this_one_eV": [-0.12, 0.37], "correction_for_the_hole's_images_already_included_eV": -0.03}}, {"line": "Ru 3d5/2", "atom": "Ru7", "which_is": "surface Ru bonded to 6 Al and 4 Ru, and to 2 C and Ru of the species", "atoms_like_it_with_itself": 1, "bond_lengths_ang": {"Al": [2.58, 2.59, 2.59, 2.6, 2.71, 2.79], "Ru": [2.93, 3.0, 3.16, 3.17], "species C": [2.13, 2.34], "species Ru": [2.99]}, "height_over_the_clean_face's_outermost_heavy_atom_ang": 0.3, "binding_energy_eV": {"r²SCAN": 279.13, "RPBE": 279.14, "PBEsol": 279.12}, "shifts": [{"from": "the substrate's own line", "eV": {"r²SCAN": 0.46, "RPBE": 0.44, "PBEsol": 0.44}, "initial-state_part_in_r²SCAN_eV": 0.46, "final-state_part_in_r²SCAN_eV": 0.0}], "in_r²SCAN": {"bader_charge_without_and_with_the_hole_e": [-1.27, -1.2], "correction_for_the_hole's_images_already_included_eV": 0.0}}, {"line": "Al 2p3/2", "atom": "Al8", "which_is": "surface Al bonded to 6 Ru and 4 Al, and to Ru of the species", "atoms_like_it_with_itself": 2, "bond_lengths_ang": {"Ru": [2.54, 2.55, 2.56, 2.58, 2.61, 2.64], "Al": [2.91, 2.95, 2.98, 2.99], "species Ru": [2.62]}, "height_over_the_clean_face's_outermost_heavy_atom_ang": 0.0, "binding_energy_eV": {"r²SCAN": 72.01, "RPBE": 72.09, "PBEsol": 72.06}, "shifts": [{"from": "the substrate's own line", "eV": {"r²SCAN": 0.4, "RPBE": 0.39, "PBEsol": 0.39}, "initial-state_part_in_r²SCAN_eV": 0.48, "final-state_part_in_r²SCAN_eV": -0.08}], "in_r²SCAN": {"bader_charge_without_and_with_the_hole_e": [1.91, 0.46], "range_of_the_like_atoms'_initial-state_shifts_from_this_one_eV": [0.0, 0.2], "correction_for_the_hole's_images_already_included_eV": 0.0}}, {"line": "Ru 3d5/2", "atom": "Ru9", "which_is": "surface Ru bonded to H, 6 Al and 4 Ru", "atoms_like_it_with_itself": 1, "bond_lengths_ang": {"H": [1.83], "Al": [2.57, 2.58, 2.58, 2.58, 2.59, 2.61], "Ru": [2.92, 2.97, 2.97, 3.02]}, "height_over_the_clean_face's_outermost_heavy_atom_ang": 0.0, "binding_energy_eV": {"r²SCAN": 278.59, "RPBE": 278.63, "PBEsol": 278.61}, "shifts": [{"from": "the substrate's own line", "eV": {"r²SCAN": -0.07, "RPBE": -0.08, "PBEsol": -0.08}, "initial-state_part_in_r²SCAN_eV": 0.06, "final-state_part_in_r²SCAN_eV": -0.13}], "in_r²SCAN": {"bader_charge_without_and_with_the_hole_e": [-1.65, -1.51], "correction_for_the_hole's_images_already_included_eV": 0.0}}, {"line": "Ru 3d5/2", "atom": "Ru10", "which_is": "surface Ru bonded to 6 Al and 4 Ru, and to C and Ru of the species", "atoms_like_it_with_itself": 1, "bond_lengths_ang": {"Al": [2.54, 2.57, 2.62, 2.62, 2.64, 2.65], "Ru": [2.99, 3.02, 3.04, 3.06], "species C": [2.38], "species Ru": [3.03]}, "height_over_the_clean_face's_outermost_heavy_atom_ang": 0.1, "binding_energy_eV": {"r²SCAN": 278.81, "RPBE": 278.83, "PBEsol": 278.83}, "shifts": [{"from": "the substrate's own line", "eV": {"r²SCAN": 0.14, "RPBE": 0.13, "PBEsol": 0.14}, "initial-state_part_in_r²SCAN_eV": 0.23, "final-state_part_in_r²SCAN_eV": -0.09}], "in_r²SCAN": {"bader_charge_without_and_with_the_hole_e": [-1.48, -1.34], "correction_for_the_hole's_images_already_included_eV": 0.0}}], "agreement_of_the_functionals": {"shifts_whose_sign_they_agree_on": 10, "shifts_whose_sign_they_disagree_on": 0, "other_shifts_within_0.1_eV_of_zero_in_one_or_more": 1, "their_mean_span": "0.09 eV, or 12% of the shifts' mean size"}, "clean_face's_top_atoms'_binding_energies_in_r²SCAN_eV": ["Ru bonded to 6 Al and 4 Ru, 0.0 Å deep: 278.53", "Al bonded to 6 Ru and 4 Al, 0.0 Å deep: 71.71", "Al bonded to 8 Ru and 6 Al, 2.1 Å deep: 71.68", "Ru bonded to 8 Al and 6 Ru, 2.1 Å deep: 278.81"], "structure": {"about": "In Å, with z along the outward normal. The atoms with lines are numbered, and the rest of the species and the slab's nearest atoms follow.", "cell_ang": [[11.907, 0.0, 0.0], [-5.954, 8.42, 0.0], [0.0, 0.0, 22.0]], "atoms": ["Ru1 0.00 0.00 0.00", "C2 -2.09 -2.00 -0.50", "C3 1.70 1.56 -0.46", "C4 -0.94 -2.83 -0.12", "C5 0.48 2.19 0.05", "C6 -1.10 -1.06 1.43", "Ru7 -0.35 -2.15 -2.05", "Al8 1.20 -0.10 -2.33", "Ru9 -0.35 -6.41 -2.30", "Ru10 -0.30 2.07 -2.19", "C -0.22 -2.07 0.91", "C -2.05 -0.80 0.40", "H -1.06 -0.60 2.40", "H 0.63 -2.47 1.44", "H -1.07 -3.90 0.04", "H -3.15 -2.59 -0.49", "H -2.90 -0.14 0.51", "C 1.18 0.73 1.67", "C 0.18 1.70 1.35", "C 2.08 0.62 0.56", "H 1.26 0.17 2.59", "H -0.62 2.04 1.99", "H -0.02 3.09 -0.36", "H 2.93 -0.05 0.50", "Ru -3.27 -2.15 -2.25", "H -1.78 -5.90 -1.27", "Ru 2.68 2.05 -2.19", "Ru 2.66 -0.05 -4.40", "Al -1.78 0.01 -2.27", "Ru -0.31 -0.01 -4.38", "Ru 2.64 -2.22 -2.34", "Al -1.79 4.16 -2.35", "Al 1.18 -8.47 -2.34", "Al -1.77 -6.37 -4.44", "Al -1.80 -8.54 -2.37", "Al -1.79 -4.27 -2.43", "Al 1.11 -4.27 -2.31", "Al 1.18 -6.37 -4.42", "Al 1.18 2.07 -4.36", "Al 1.22 4.19 -2.42", "Al -1.80 2.08 -4.39", "Al -1.76 -2.13 -4.36", "Al 1.15 -2.14 -4.40", "Ru -0.30 -8.48 -4.43", "Ru 2.62 -6.33 -2.33", "Ru -0.30 -4.25 -4.42", "Ru -0.31 4.16 -4.43"]}, "run_times": ["the ground state of a slab in VASP, in PBEsol and then RPBE and then r²SCAN (85 atoms): 1,132 s on 16 vCPUs (AMD EPYC).", "a core hole of a slab in VASP, in PBEsol and then RPBE and then r²SCAN, 10 runs (85 atoms): 773 to 2,200 s each on 16 vCPUs (AMD EPYC, Intel Xeon)."]}